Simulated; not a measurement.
{"material": "amorphous SiO₂/largely crystalline HfO₂ with an oxide layer of 75% Al and 25% B", "family": "dipole layers between amorphous silica and largely crystalline hafnia", "design": {"dopant": "Al", "codopant": "B", "share": 25}, "added_cations_1e14_per_cm2": {"Al": 5.44, "B": 1.81}, "method": "Learned potentials made this structure. NEP89 quenched the two films, and PET-MAD relaxed them, and then, with every mass set to 25 u, melted the middle of the stack at 5000 K, held it at 3200 K for 4.5 ps, cooled it to 1400 K in 9 ps and then to 100 K, and relaxed it. r²SCAN at 500 eV (PAW, Γ point, dipole correction) then relaxed it for up to 12 steps, towards 0.12 eV/Å. Atoms tagged 0 stayed where the potentials put them, and those tagged 2 moved as one body. The undoped stacks' and crystalline oxides' values were calculated beforehand in the DFT code, with the same PAW files. A threshold shift is the vacuum step of a blank, which is the same stack with a layer of HfO₂, less this stack's.", "check_against_measurements": "This method missed its check: for six elements, differences between mean shifts were 0.32 V off, where 0.25 was allowed and predicting no change gives 0.44. That supports a large change's direction, and not its size. The other quantities are unchecked. Measured with Al alone, in other stacks: +40 mV for each 10¹⁴/cm² (Suarez-Segovia et al., IEEE Electron Device Letters), and +0.12 V for 0.56 nm of its oxide (Zheng et al., IEEE Transactions on Electron Devices, 2022). No measured shift was compared for B.", "limits": "There is no silicon channel, gate metal or fixed charge, and the layer was put at the interface by hand. The potentials have no explicit long-range electrostatics. PET-MAD's energies favour large dipoles more than r²SCAN's do, so it probably exaggerates differences between layers. The slab's free faces can set its gap. The melt's height is fixed by an assumed volume for each oxide, which the added thickness mostly repeats.", "note": "This is one small glass. Its step scatters from glass to glass by 0.6 to 1.2 V, depending on the layer, so only the mean of many is a prediction. A state's shares are as the DFT code divides it among the atoms, and another division would give other shares.", "zero_of_the_shifts": "The blank only adds HfO₂ to HfO₂, which should shift nothing, yet its vacuum step lies 0.26 ± 0.05 V from that of the stack with no layer, for an unknown cause. So the zero of these shifts is unsure by about that much, and those from the blank were mostly more negative than the measured ones.", "threshold_shift_of_all_cells_V": {"mean": 0.13, "standard_error": 0.077, "cells": 128, "mean_from_the_stack_with_no_layer": 0.394}, "r2SCAN": {"vacuum_step_hafnia_less_silica_eV": -1.47, "slab_gap_eV": 4.112, "highest_filled_state_shares": {"O": 0.95, "Si": 0.0, "Hf": 0.05, "Al": 0.0, "B": 0.0}, "lowest_empty_state_shares": {"O": 0.42, "Si": 0.0, "Hf": 0.56, "Al": 0.01, "B": 0.0}, "threshold_shift_V": 0.18, "largest_force_left_eV_per_angstrom": 0.087, "dopants": {"Al": {"effective_coordination_number": 4.2, "oxygen_bond_angstrom": 1.8, "share_of_its_oxygens_on_Si": 0.21, "share_of_its_oxygens_on_Hf": 0.79}, "B": {"effective_coordination_number": 2.97, "oxygen_bond_angstrom": 1.382, "share_of_its_oxygens_on_Si": 0.33, "share_of_its_oxygens_on_Hf": 0.67}}, "Si_O_Si_bridges": 42, "oxygens_on_one_Si": 12, "O_O_bonds": 0}, "structure_from_the_learned_potentials": {"cell_angstrom": [10.5, 10.5, 29.0], "elements": "O Si O Si O O O Si Si Si Si O O O O O O O Si O O O O O O O O Si Si O O O Si Si Si Si O O O O O Si O Si Si O O Si O O O Si Si Si O O Si O O O O O O O O O O Si Si O O Si O O O Hf Hf O O O O Hf Hf O O Hf O O O Hf Hf O Hf O O O O O O Hf Hf Hf O Hf Hf O O O O O O O O O Hf Hf Hf O O O O Hf Hf O O O Hf O O Hf O Hf Hf O Hf O O O O Hf O O O O Al O O O O Al Al O B O Al Al O O O B O O O Al", "tags": "00011100100010000111001100100010110000110000111000011111110011111011111012211122112222122111112111222211121111111112222122222211112121212212222211111111111111111111", "positions_angstrom": [[5.39, 8.342, 6.068], [2.246, 3.444, 6.152], [2.34, 6.485, 8.136], [3.646, 8.955, 11.053], [8.914, 5.698, 10.599], [6.709, 9.49, 13.144], [1.194, 2.421, 5.435], [0.856, 8.887, 6.651], [8.996, 4.275, 9.716], [4.861, 2.137, 6.767], [2.404, 6.354, 6.507], [0.125, 1.775, 7.76], [9.647, 8.571, 10.299], [1.341, 10.381, 6.213], [5.27, 7.155, 8.384], [6.27, 3.005, 6.779], [5.158, 4.375, 8.627], [3.587, 3.59, 10.59], [2.087, 0.886, 11.201], [7.208, 6.935, 12.8], [3.773, 2.955, 5.86], [7.704, 4.504, 8.662], [10.147, 7.374, 12.426], [1.358, 4.733, 15.657], [3.962, 6.274, 6.138], [1.108, 8.76, 8.248], [2.621, 8.039, 10.228], [6.443, 4.4, 7.631], [5.823, 9.786, 6.682], [7.312, 9.922, 6.093], [7.723, 10.31, 10.729], [1.628, 7.661, 5.912], [7.647, 5.442, 13.326], [7.204, 2.845, 11.482], [0.986, 2.712, 8.74], [5.941, 8.342, 9.24], [6.418, 5.698, 6.639], [5.719, 9.681, 8.311], [3.374, 0.012, 10.686], [0.538, 7.108, 14.503], [4.353, 1.982, 8.318], [0.433, 1.247, 6.256], [5.031, 0.62, 6.208], [8.786, 10.09, 6.646], [9.814, 7.033, 10.818], [5.173, 8.547, 10.639], [3.427, 8.688, 12.64], [1.553, 7.498, 9.15], [9.752, 8.802, 6.383], [9.444, 0.815, 5.794], [1.853, 4.984, 5.817], [3.406, 3.359, 12.212], [2.653, 4.23, 14.716], [6.792, 8.06, 13.927], [1.105, 10.371, 11.976], [2.623, 1.946, 12.31], [7.704, 0.024, 12.352], [5.973, 2.628, 10.447], [0.121, 3.906, 9.387], [8.699, 10.322, 8.261], [7.516, 8.117, 9.295], [9.263, 5.552, 13.731], [7.186, 0.569, 16.967], [0.592, 6.562, 9.988], [1.5, 1.727, 9.932], [2.088, 3.343, 7.751], [2.463, 4.429, 13.103], [8.449, 9.422, 9.603], [4.721, 3.094, 9.515], [8.563, 2.975, 10.583], [7.264, 1.581, 12.504], [5.295, 6.881, 6.782], [0.497, 1.682, 16.173], [7.765, 0.531, 23.561], [7.436, 9.281, 21.748], [3.047, 5.794, 19.506], [5.411, 1.182, 16.457], [1.833, 5.839, 17.962], [10.205, 0.536, 23.51], [4.908, 9.287, 21.552], [1.922, 10.177, 14.69], [0.287, 9.377, 13.508], [1.074, 4.031, 22.037], [2.514, 4.029, 23.563], [4.955, 7.535, 23.51], [8.91, 5.781, 23.137], [6.74, 5.154, 14.61], [7.764, 4.031, 23.565], [2.187, 2.281, 21.749], [0.017, 2.435, 19.424], [4.796, 6.784, 16.498], [5.828, 2.75, 15.566], [9.996, 10.493, 16.943], [6.405, 0.032, 19.711], [2.514, 0.53, 23.563], [3.334, 7.818, 19.636], [5.019, 8.57, 17.399], [1.054, 9.593, 17.678], [7.437, 2.282, 21.75], [3.659, 5.78, 23.138], [3.66, 9.279, 23.137], [6.324, 4.032, 22.038], [0.852, 7.428, 19.894], [10.336, 5.794, 19.028], [5.074, 8.976, 19.348], [2.186, 9.281, 21.748], [4.659, 0.044, 15.005], [6.239, 7.435, 19.898], [10.228, 6.736, 17.074], [9.17, 1.166, 18.692], [3.821, 3.793, 19.609], [5.33, 7.743, 14.639], [5.182, 2.361, 18.45], [4.8, 3.426, 12.994], [3.241, 1.778, 18.964], [1.073, 0.531, 22.037], [8.91, 2.281, 23.138], [10.205, 4.036, 23.507], [10.159, 2.288, 21.553], [6.709, 6.385, 17.159], [7.765, 7.531, 23.562], [1.074, 7.531, 22.035], [8.91, 9.281, 23.137], [2.514, 7.529, 23.561], [10.158, 9.29, 21.551], [10.158, 5.79, 21.552], [1.789, 9.223, 19.441], [1.658, 2.67, 18.178], [3.523, 10.357, 19.449], [8.383, 7.482, 16.988], [2.187, 5.779, 21.748], [3.622, 8.998, 14.549], [6.324, 7.531, 22.037], [1.196, 0.751, 19.903], [6.323, 0.53, 22.036], [3.347, 1.055, 17.076], [7.437, 5.78, 21.751], [10.205, 7.536, 23.508], [4.632, 5.876, 18.308], [3.659, 2.28, 23.139], [4.909, 2.286, 21.554], [4.954, 4.035, 23.51], [4.955, 0.532, 23.509], [4.908, 5.789, 21.553], [7.697, 0.166, 18.57], [8.418, 6.205, 18.899], [7.852, 7.938, 15.138], [4.035, 4.97, 15.248], [6.243, 4.248, 19.639], [2.205, 1.135, 15.676], [6.578, 5.938, 18.949], [10.008, 3.904, 17.933], [10.154, 6.578, 13.619], [2.862, 7.459, 15.854], [1.298, 6.555, 16.198], [5.442, 4.012, 14.507], [8.617, 9.191, 17.996], [7.283, 4.248, 12.303], [0.923, 4.264, 20.017], [5.153, 3.512, 19.224], [9.937, 9.535, 15.331], [2.694, 2.681, 15.09], [9.158, 10.24, 12.938], [0.765, 3.385, 16.79]]}, "structure_after_r2SCAN": {"cell_angstrom": [10.5, 10.5, 29.0], "elements": "O Si O Si O O O Si Si Si Si O O O O O O O Si O O O O O O O O Si Si O O O Si Si Si Si O O O O O Si O Si Si O O Si O O O Si Si Si O O Si O O O O O O O O O O Si Si O O Si O O O Hf Hf O O O O Hf Hf O O Hf O O O Hf Hf O Hf O O O O O O Hf Hf Hf O Hf Hf O O O O O O O O O Hf Hf Hf O O O O Hf Hf O O O Hf O O Hf O Hf Hf O Hf O O O O Hf O O O O Al O O O O Al Al O B O Al Al O O O B O O O Al", "tags": "00011100100010000111001100100010110000110000111000011111110011111011111012211122112222122111112111222211121111111112222122222211112121212212222211111111111111111111", "positions_angstrom": [[5.39, 8.342, 6.068], [2.246, 3.444, 6.152], [2.34, 6.485, 8.136], [3.647, 8.947, 11.027], [8.897, 5.687, 10.573], [6.69, 9.517, 13.065], [1.194, 2.421, 5.435], [0.856, 8.887, 6.651], [8.995, 4.264, 9.702], [4.861, 2.137, 6.767], [2.404, 6.354, 6.507], [0.125, 1.775, 7.76], [9.636, 8.583, 10.272], [1.341, 10.381, 6.213], [5.27, 7.155, 8.384], [6.27, 3.005, 6.779], [5.158, 4.375, 8.627], [3.529, 3.564, 10.514], [2.081, 0.842, 11.14], [7.144, 6.951, 12.657], [3.773, 2.955, 5.86], [7.704, 4.504, 8.662], [10.058, 7.37, 12.368], [1.25, 4.709, 15.493], [3.962, 6.274, 6.138], [1.108, 8.76, 8.248], [2.624, 8.017, 10.221], [6.443, 4.4, 7.631], [5.823, 9.786, 6.682], [7.312, 9.922, 6.093], [7.682, 10.332, 10.679], [1.628, 7.661, 5.912], [7.555, 5.473, 13.237], [7.179, 2.847, 11.44], [0.986, 2.712, 8.74], [5.941, 8.342, 9.24], [6.418, 5.698, 6.639], [5.719, 9.681, 8.311], [3.389, -0.0, 10.634], [0.494, 7.066, 14.397], [4.353, 1.982, 8.318], [0.433, 1.247, 6.256], [5.031, 0.62, 6.208], [8.786, 10.09, 6.646], [9.775, 7.035, 10.761], [5.177, 8.532, 10.642], [3.386, 8.687, 12.601], [1.553, 7.498, 9.15], [9.752, 8.802, 6.383], [9.444, 0.815, 5.794], [1.853, 4.984, 5.817], [3.329, 3.331, 12.123], [2.548, 4.214, 14.571], [6.724, 8.068, 13.793], [1.089, 10.298, 11.85], [2.586, 1.902, 12.26], [7.682, 0.058, 12.297], [5.952, 2.611, 10.416], [0.121, 3.906, 9.387], [8.699, 10.322, 8.261], [7.515, 8.113, 9.282], [9.162, 5.559, 13.676], [7.094, 0.518, 16.738], [0.571, 6.564, 9.966], [1.498, 1.709, 9.899], [2.088, 3.343, 7.751], [2.361, 4.408, 12.961], [8.434, 9.429, 9.588], [4.706, 3.09, 9.492], [8.557, 2.969, 10.571], [7.241, 1.607, 12.481], [5.295, 6.881, 6.782], [0.388, 1.658, 15.967], [7.624, 0.498, 23.332], [7.296, 9.248, 21.518], [2.962, 5.763, 19.314], [5.332, 1.204, 16.291], [1.737, 5.794, 17.787], [10.065, 0.503, 23.281], [4.768, 9.254, 21.322], [1.832, 10.154, 14.564], [0.235, 9.338, 13.387], [0.934, 3.998, 21.807], [2.374, 3.996, 23.334], [4.815, 7.502, 23.28], [8.77, 5.748, 22.907], [6.599, 5.22, 14.495], [7.624, 3.998, 23.336], [2.047, 2.248, 21.519], [-0.115, 2.401, 19.206], [4.732, 6.716, 16.29], [5.8, 2.794, 15.458], [9.891, 10.475, 16.74], [6.281, 0.008, 19.476], [2.374, 0.497, 23.333], [3.226, 7.789, 19.411], [4.88, 8.558, 17.157], [0.954, 9.574, 17.473], [7.296, 2.249, 21.52], [3.519, 5.747, 22.908], [3.52, 9.246, 22.907], [6.184, 3.999, 21.808], [0.736, 7.405, 19.676], [10.232, 5.759, 18.845], [4.949, 8.952, 19.103], [2.046, 9.248, 21.519], [4.582, 0.088, 14.831], [6.112, 7.413, 19.675], [10.146, 6.718, 16.917], [9.041, 1.149, 18.468], [3.715, 3.768, 19.397], [5.26, 7.748, 14.475], [5.075, 2.327, 18.252], [4.723, 3.423, 12.891], [3.111, 1.746, 18.767], [0.933, 0.498, 21.808], [8.77, 2.248, 22.909], [10.065, 4.003, 23.277], [10.019, 2.255, 21.323], [6.622, 6.378, 16.99], [7.625, 7.498, 23.333], [0.934, 7.498, 21.805], [8.77, 9.248, 22.908], [2.374, 7.496, 23.331], [10.018, 9.257, 21.321], [10.018, 5.757, 21.322], [1.682, 9.19, 19.228], [1.54, 2.643, 17.969], [3.409, 10.33, 19.244], [8.305, 7.45, 16.842], [2.046, 5.746, 21.519], [3.56, 9.011, 14.502], [6.184, 7.498, 21.807], [1.07, 0.725, 19.677], [6.183, 0.497, 21.807], [3.249, 1.024, 16.897], [7.297, 5.747, 21.521], [10.065, 7.503, 23.278], [4.534, 5.839, 18.105], [3.519, 2.247, 22.909], [4.769, 2.254, 21.325], [4.814, 4.002, 23.28], [4.815, 0.499, 23.279], [4.768, 5.756, 21.323], [7.585, 0.134, 18.351], [8.314, 6.178, 18.729], [7.781, 7.901, 14.994], [3.93, 4.955, 15.098], [6.132, 4.215, 19.429], [2.111, 1.127, 15.512], [6.477, 5.911, 18.756], [9.883, 3.877, 17.727], [10.07, 6.565, 13.548], [2.786, 7.418, 15.737], [1.229, 6.524, 16.073], [5.359, 4.014, 14.383], [8.523, 9.171, 17.817], [7.214, 4.259, 12.238], [0.795, 4.22, 19.803], [5.04, 3.481, 19.012], [9.831, 9.457, 15.176], [2.615, 2.674, 14.954], [9.155, 10.294, 12.834], [0.634, 3.356, 16.59]]}, "run_times": ["melt and quench of 2 cells with the learned potential PET-MAD, 64 runs (164 atoms): 2,180 to 7,327 s each on 4 vCPUs (AMD EPYC, Intel Xeon).", "r²SCAN relaxation, 128 runs (164 atoms): 112 to 1,046 s each on 16 vCPUs (AMD EPYC, Intel Xeon).", "HSE06 single point, 4 runs (164 atoms): 366 to 703 s each on 16 vCPUs (AMD EPYC)."]}